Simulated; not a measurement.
{"formula": "Y5ZrZn6", "space_group": "Cmmm", "property": "relaxed structure and formation energy", "method": {"name": "r²SCAN", "program": "dft", "known_error": "On alloys and other crystals with few anions or none in our tests, it missed measured formation enthalpies by 0.05 eV per atom and volumes by 1.5% on average. Its competing phases and elements may have used any of our builds. Put on one zero, their energies agreed within 0.13 meV per atom in nine of ten, but about one magnetic run in fifty ended in another state."}, "notes": ["A learned potential took the relaxation's first steps, and DFT finished it. No distortion of lower symmetry was looked for, except any that an order of spins or orbitals brings, so the crystal may be unstable against one.", "The hull is built from a list of measured and predicted phases of these elements, in the same method. Most of those were relaxed by a learned potential and then loosely by DFT, which in a few left the potential's cell as it was.", "In our tests the cohesive energies of 22 transition metals missed by 0.4 eV per atom on average, and a compound carries its elements' errors in proportion.", "The states at the Fermi level are averaged over about 0.1 eV.", "A label such as Y1 counts that element's sites, in the structure's order.", "The formation energy is relative to hcp Y (ferromagnetic in r²SCAN, unlike the real metal; the moments lower that metal by about 40 meV per Y atom), ω-Zr (lower in r²SCAN than its usual form) and hcp Zn.", "Our list of phases has no other structure of this formula, so none was compared.", "r²SCAN can give a metal moments that are too large, or that the real one lacks, and can choose the wrong order."], "structure": {"cell": {"a": 4.975, "b": 14.977, "c": 7.035}, "sites": [["Y", "2a", 0, 0, 0], ["Y", "4i", 0, 0.3303, 0], ["Y", "4j", 0, 0.3346, 0.5], ["Zr", "2d", 0, 0, 0.5], ["Zn", "4l", 0, 0.5, 0.2591], ["Zn", "8n", 0, 0.1605, 0.2596]], "relaxed_in": "r²SCAN", "before_relaxation": {"source": "a calculated one from the Alexandria database", "space_group": "Cmmm", "cell": {"a": 4.979, "b": 15.032, "c": 7.1}, "sites": [["Y", "2a", 0, 0, 0], ["Y", "4i", 0, 0.3308, 0], ["Y", "4j", 0, 0.3337, 0.5], ["Zr", "2d", 0, 0, 0.5], ["Zn", "4l", 0, 0.5, 0.2624], ["Zn", "8n", 0, 0.1602, 0.2589]]}}, "values": {"formation_energy_eV_per_atom": -0.35, "energy_above_hull_meV_per_atom": 25, "cohesive_energy_eV_per_atom": 3.28, "band_gap_eV": 0.0, "states_at_fermi_level_per_eV_per_atom": 0.7, "unenhanced_sommerfeld_coefficient_mJ_per_K2_per_mol_of_atoms": 1.66, "density_g_per_cm3": 5.88, "volume_Å3_per_atom": 21.84, "magnetic_order": "antiferromagnetic", "kind_of_order_is_decided_in_this_method": true, "net_moment_μB_per_formula_unit": 0.0, "dimensions_of_bonding": 3, "is_polar": false, "nearest_neighbours_Å": {"Zr–Zn": 2.94, "Y–Zn": 3.0}, "neighbours": {"Y1": "8 Zn (4 at 3.02 and 4 at 3.08 Å), 2 Zr at 3.52 Å and 4 Y at 3.56 Å", "Y2": "8 Zn (4 at 3.09 and 4 at 3.13 Å) and 6 Y (2 at 3.46, 2 at 3.52 and 2 at 3.56 Å)", "Y3": "8 Zn (2 at 3.00, 4 at 3.01 and 2 at 3.11 Å), 2 Zr at 3.51 Å and 4 Y (2 at 3.52 and 2 at 3.55 Å)", "Zr": "8 Zn (4 at 2.94 and 4 at 3.01 Å) and 6 Y (4 at 3.51 and 2 at 3.52 Å)", "Zn1": "6 Y (2 at 3.00, 2 at 3.08 and 2 at 3.13 Å) and 2 Zr at 3.01 Å", "Zn2": "1 Zr at 2.94 Å and 7 Y at 3.01 to 3.13 Å"}, "shortest_distances_of_other_pairs_Å": {"Zn–Zn": 3.38}, "lowest_mixture_of_other_formulas": [{"formula": "YZn", "space_group": "Pm-3m", "share_of_atoms": 0.833, "formation_energy_eV_per_atom": -0.385, "structure_is_from": "the Materials Project"}, {"formula": "ZrZn", "space_group": "Pm-3m", "share_of_atoms": 0.167, "formation_energy_eV_per_atom": -0.322, "structure_is_from": "the Materials Project"}], "energy_above_that_mixture_meV_per_atom": 25}, "run_times": {"relaxation_and_ground_state": ["The learned potential PET-MAD, first guess at the structure, which DFT may not use (12 atoms): 15 s on 4 vCPUs (Intel Xeon).", "r²SCAN single point, 2 runs (12 atoms): 12 s (162 k-points, light settings) and 19 s (48 k-points, spin-polarised) on 4 vCPUs (AMD EPYC).", "r²SCAN single point, 12 runs (spin-polarised): from 11 s (12 atoms, 162 k-points, light settings) to 47 s (24 atoms, 81 k-points, light settings) on 16 vCPUs (AMD EPYC), summing to 5.6 min.", "r²SCAN relaxation, 2 runs (spin-polarised, 5 steps): 21 s (12 atoms, 144 k-points) and 42 s (24 atoms, 72 k-points) on 16 vCPUs (AMD EPYC).", "r²SCAN single point with band energies (24 atoms, 210 k-points, bands at 162 k-points, spin-polarised): 2.4 min on 16 vCPUs (AMD EPYC).", "Together these used 2.5 vCPU-hours."]}}